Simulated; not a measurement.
{"property": "capture of carriers at a defect's level", "host": "β-Si₃N₄", "formula": "Si3N4", "space_group": "P6_3/m", "defect": "Al on a site of Si next to Ge on a site of Si", "symbol": "Al_Si–Ge_Si", "level": "(0/-1)", "series": ["Capture at the levels of Al_Si–Ge_Si in β-Si₃N₄", "Capture at the (0/-1) level of Al_Si in β-Si₃N₄, alone and with a neighbouring defect", "Capture at the (0/-1) level of Ge_Si in β-Si₃N₄, alone and with a neighbouring defect"], "method": "Every value is calculated by DFT, and not measured, in our plane-wave PAW DFT code. Each is under its method's name: the screened hybrid HSE06; DD-r²SCAN, which is r²SCAN with a share of 1/ε∞ = 0.248 of unscreened exact exchange; the middle-range hybrid HISS; or plain r²SCAN, whose gap is too narrow. The cell has 168 sites, on r²SCAN's lattice, with one mean-value k-point and smooth cutoffs centred on 480 eV (HSE06 and HISS) and 510 eV (DD-r²SCAN and r²SCAN). Each charge's start came from a search of many sites, shapes and spins in r²SCAN and HSE06, on an earlier build. HSE06 relaxed those starts. To find two states that a downhill path joins, one charge's structure is then given the other charge and relaxed. Each method relaxed both states at those spins, and followed each along the line through the minima, with closed shells kept unpolarised. Lower electronic states were searched for at both minima's structures, and not at the other points. The points take a looser SCF tolerance than the default, which moved a test's energy by under 0.2 meV. Where the carrier leaves its orbital on the defect, the difference of the two curves is extended as a straight line. Levels have Kumagai and Oba's correction (Phys. Rev. B 89, 195205), and count from that method's own band edges. The ions beyond the cell are added, as a second vibration that a point charge displaces, to the relaxation energies, Huang–Rhys factors, light, barriers and cross-sections. Cross-sections follow Alkauskas, Yan and Van de Walle (Phys. Rev. B 90, 075202), on each method's anharmonic curves. All take HSE06's electron–phonon coupling with the bands within 26 meV of the edge, uncorrected for the cell's charge, and a point charge's Sommerfeld factor at HSE06's harmonic mean mass. That analysis is by our own code. There is no spin–orbit coupling, dispersion term, vibrational entropy or narrowing of the gap by vibrations.", "lab_check": {"result": "This kind missed most of the marks that were set before it was compared with measurements. Only its levels passed. The figures are HSE06's, mostly for Si, Ge and GaN, and no gate oxide or silicon nitride was checked.", "levels": "Passed in HSE06 and DD-r²SCAN, and missed in the other two. 55 of 57 were found, and missed by 0.13 eV on average (10% of the gap), and by up to 0.67. DD-r²SCAN's missed by 0.13, HISS's by 0.18 and r²SCAN's by 0.28. Differences within a host missed by 0.14 eV, which is 90% of their mean size, though those over 0.2 eV had the right sign in 93% of pairs. The only three in oxides (Ga₂O₃ and ZnO) were all about 0.4 eV too shallow (34 to 71% of their depth). HSE06's gaps of GaN and AlN are 8% too narrow, and the other hybrids' 5 to 16% too wide. Oxides' gaps may be further off.", "relaxation_energies": "Missed. 20 were too large by 0.17 eV on average (53% of the measured mean), as an offset and not a factor, and the other hybrids' were larger still. In GaN about 0.07 eV of that comes from how the measured ones are defined. Changes within a host were good to 28%, and those over 0.1 eV had the right sign in 96% of pairs. Ten phonon energies were 37% too low, largely as they leave out the ions beyond the cell.", "light": "Missed. All 16 energies were too low, by 0.45 eV on average (17%; DD-r²SCAN's missed by 12% and HISS's by 11%) and by up to 1.3 in ZnO, though changes over 0.2 eV within a host all had the right sign. Ten widths in GaN were within 11% on average, but their order was unreliable.", "cross_sections": "Missed badly. 30 of 44 got a value. The 16 that release under three times their relaxation energy were off by a median factor of 10, and by up to 10⁵. The other 14 were off by a median factor of about 6,000, and by up to 10¹⁰ or more, nearly all too low, as were all 7 at attractive centres.", "barriers": "Missed. The cross-sections' own had a value for only 11, which missed by 0.02 eV on average, or as much as their size. Of the 16 classical barriers on the curves, 8 were under 0.1 eV, and the rest were 0.12 to 2.3 eV. So a high barrier or a small cross-section here doesn't show that the real capture is slow."}, "known_error": "A random sample, of 69 levels of 25 defects, was repeated in HSE06 in a cell about twice as large, at one k-point. In gaps over 2 eV the levels moved by 0.3% of the gap on average, the relaxation energies by 1.5% of their mean and the barriers by 5% of theirs. In narrower gaps those were 1.3%, 7% and 27%, the last mostly in a few cases. Cross-sections typically moved under twofold, but at worst by over 10⁵ (in Ge). By the later, fuller set of those repeats, about one in nine distances between the minima, and one in seven Huang–Rhys factors, moved by 10% or more. Searching 26 crossings in all coordinates changed their barriers by about 20% of their mean, and lowered 5 by over 0.1 eV. In a small cell, VASP's HSE06 repeated 172 sums of the two relaxation energies to 0.3% of their mean in the wider gaps, and to 0.5% in the narrower. In one more it ended in another electronic state, and was 55% higher. A barrier that rests on an extended curve is rough. Searching 61 defects again, with three times the random moves, found a lower state at 7 of their 183 stable charges (4%).", "definitions": "Q is the mass-weighted distance along the straight line from the higher charge's minimum (x = 0) to the lower's (x = 1). A charge's relaxation energy is its energy at the other's structure above its own minimum. Its phonon energy is from the cell's curvature along Q about that minimum, and its Huang–Rhys factor counts the phonons in its relaxation. A barrier on the curves is the least classical energy at which the two states meet, with the carrier at its band's edge. Tunnelling or a crossing off the line can make a real activation energy far lower, and a repulsive centre's field adds to it. Marcus's is (released − λ)²/4λ, for the mean relaxation energy λ, where the two are within twofold. A capture is inverted if it releases more than the final charge's relaxation energy. Light's energies are vertical ones, between the level and that band's edge. They're given where they lie in the gap and both charges keep the carrier on the defect, and don't show that it glows. A width is at half height, for a Gaussian. It takes one vibration along the line for all those in the cell, and so is narrower than they would give wherever soft and stiff ones both take part. A cross-section is for direct capture by many phonons alone, into one final structure, and is the coefficient over √(3kT/m), with the density-of-states mass. It leaves out capture through excited or hydrogen-like states, other vibrations, Auger capture and light, so a real one can be far larger. The carrier is taken to be in its band, though many oxides trap holes by themselves. A host's atom between the sites, with an empty site beside it, has sometimes just swung aside by about 1 Å, with its bonds whole. A small v is a vacancy.", "band_gap_eV": {"HSE06": 5.77, "DD-r²SCAN": 6.95, "HISS": 6.62, "r²SCAN": 4.99}, "level_above_valence_band_eV": {"HSE06": 0.6, "DD-r²SCAN": 1.15, "HISS": 1.02, "r²SCAN": 0.19}, "distance_between_the_minima_u½Å": {"HSE06": 1.14, "DD-r²SCAN": 1.19, "HISS": 1.21, "r²SCAN": 0.75}, "longest_move_of_an_atom_Å": {"HSE06": 0.13, "DD-r²SCAN": 0.13, "HISS": 0.12, "r²SCAN": 0.08}, "part_of_each_relaxation_energy_from_ions_beyond_the_cell_eV": 0.21, "states": [{"charge": 0, "net_spin_μB": 1, "structure_in_HSE06": "One Ge lies on a 4-fold site of Si, with 4 N at 1.77 to 1.85 Å. One Al lies on a 4-fold site of Si, with 4 N at 1.80 to 1.91 Å. Those two atoms are 2.94 Å apart.", "relaxation_is_a_rough_one_from_an_extended_curve_in": "HSE06 and r²SCAN", "relaxation_energy_eV": {"HSE06": 0.64, "DD-r²SCAN": 0.8, "HISS": 0.89, "r²SCAN": 0.4}, "phonon_energy_meV": {"HSE06": 56, "DD-r²SCAN": 61, "HISS": 63, "r²SCAN": 40}, "Huang_Rhys_factor": {"HSE06": 9.2, "DD-r²SCAN": 11.0, "HISS": 12.0, "r²SCAN": 6.3}}, {"charge": -1, "net_spin_μB": 0, "structure_in_HSE06": "One Ge lies on a 4-fold site of Si, with 4 N at 1.77 to 1.83 Å. One Al lies on a 4-fold site of Si, with 4 N at 1.82 to 1.84 Å. Those two atoms are 2.95 Å apart.", "relaxation_energy_eV": {"HSE06": 0.88, "DD-r²SCAN": 1.01, "HISS": 1.07, "r²SCAN": 0.5}, "phonon_energy_meV": {"HSE06": 67, "DD-r²SCAN": 71, "HISS": 73, "r²SCAN": 67}, "Huang_Rhys_factor": {"HSE06": 12.0, "DD-r²SCAN": 13.0, "HISS": 13.0, "r²SCAN": 6.0}}], "electron_capture": {"reaction": "Al_Si–Ge_Si(0) + e⁻ → Al_Si–Ge_Si(-1)", "centre": "neutral", "energy_released_eV": {"HSE06": 5.17, "DD-r²SCAN": 5.8, "HISS": 5.61, "r²SCAN": 4.8}, "barrier_rests_on_an_extended_curve_in": "r²SCAN", "barrier_on_the_curves_eV": {"HSE06": "over 2.5", "DD-r²SCAN": "over 2.5", "HISS": "over 2.5", "r²SCAN": "over 2.5"}, "Marcus's_barrier_eV": {"HSE06": "over 2.5", "DD-r²SCAN": "over 2.5", "HISS": "over 2.5", "r²SCAN": "over 2.5"}, "emitted_light_eV": {"HSE06": 4.29, "DD-r²SCAN": 4.79, "HISS": 4.54, "r²SCAN": 4.3}, "its_width_at_0_K_eV": {"HSE06": 0.65, "DD-r²SCAN": 0.68, "HISS": 0.7, "r²SCAN": 0.57}, "absorbed_light_that_frees_the_carrier_eV": {"DD-r²SCAN": 6.6, "HISS": 6.5}, "doubts_on_the_cross_section": "In HSE06 the capture releases over three times its relaxation energy, where one vibration gives far too little, and other routes usually take over.", "direct_multiphonon_cross_section_at_300_K_cm²": {"HSE06": "under 1e-24", "DD-r²SCAN": "under 1e-24", "HISS": "under 1e-24", "r²SCAN": "under 1e-24"}, "in_HSE06": {"coupling_eV_per_u½Å": 0.0086, "coupling_taken_at": "Al_Si–Ge_Si(0)", "Sommerfeld_factor_at_300_K": 1.0}}, "hole_capture": {"reaction": "Al_Si–Ge_Si(-1) + h⁺ → Al_Si–Ge_Si(0)", "centre": "attractive", "energy_released_eV": {"HSE06": 0.6, "DD-r²SCAN": 1.15, "HISS": 1.02, "r²SCAN": 0.19}, "barrier_rests_on_an_extended_curve_in": "HSE06, DD-r²SCAN, HISS and r²SCAN", "barrier_on_the_curves_eV": {"HSE06": 0.0, "DD-r²SCAN": 0.07, "HISS": 0.01, "r²SCAN": 0.03}, "Marcus's_barrier_eV": {"HSE06": 0.01, "DD-r²SCAN": 0.02, "HISS": 0.0, "r²SCAN": 0.04}, "emitted_light_eV": {"DD-r²SCAN": 0.35, "HISS": 0.12}, "absorbed_light_that_frees_the_carrier_eV": {"HSE06": 1.47, "DD-r²SCAN": 2.16, "HISS": 2.08, "r²SCAN": 0.69}, "doubts_on_the_cross_section": "A value over 4.2e-14 cm² passes what s-wave scattering allows at 300 K, so it only shows that the capture is very fast.", "direct_multiphonon_cross_section_at_300_K_cm²": {"HSE06": 2.7e-13, "DD-r²SCAN": 1.1e-13, "HISS": 2.6e-13, "r²SCAN": 6.4e-14}, "its_range_among_the_hybrids_in_decades": 0.4, "in_HSE06": {"coupling_eV_per_u½Å": 0.063, "coupling_taken_at": "Al_Si–Ge_Si(0)", "Sommerfeld_factor_at_300_K": 21.0, "coefficient_at_300_K_cm³_per_s": 3.2e-06, "cross_section_cm²": {"150 K": 5.6e-13, "450 K": 1.7e-13}, "its_activation_energy_near_300_K_eV": -0.03}}, "agreement_between_methods": {"the_level_lies": {"in the gap's lower half": "HSE06, DD-r²SCAN, HISS and r²SCAN"}, "the_lower_barrier_on_the_curves_is": {"the hole's": "HSE06, DD-r²SCAN, HISS and r²SCAN"}, "the_electron's_capture_is": {"inverted": "HSE06, DD-r²SCAN, HISS and r²SCAN"}, "the_hole's_capture_is": {"not inverted": "HSE06 and r²SCAN", "inverted": "DD-r²SCAN and HISS"}, "range_of_λ_among_the_hybrids_as_percent_of_its_mean": 25}, "atoms_in_HSE06": {"orbital_that_takes_the_carrier": "By Löwdin's projections at x = 0.5 and one k-point, which can make like atoms differ, it has 50% on N7 (mostly p), 14% on N6 (mostly p) and 10% on N9 (mostly p), and 6% on the half of the atoms that is furthest from the defect.", "bonds_and_near_distances_that_change_most_Å_from_0_to_-1": ["Si2–N7 1.772 → 1.685", "Si1–N7 1.771 → 1.684", "N7–Al1 1.907 → 1.829", "Si1–N8 1.722 → 1.748", "Si2–N10 1.721 → 1.746", "Si2–N11 1.719 → 1.744"], "columns": "atom | place at x = 0, in Å from the defect's middle | move to x = 1, in Å | moments at x = 0 and 1, in μB | Bader charges likewise", "nearest_atoms": ["Ge1 | 0.02 -0.01 -1.47 | 0.02 -0.01 0.00 | 0.00 0.00 | 2.26 2.26", "Al1 | -0.02 0.01 1.47 | 0.07 -0.04 0.00 | 0.02 0.00 | 2.51 2.51", "N1 | 0.03 1.01 -0.02 | 0.00 -0.01 0.00 | 0.01 0.00 | -2.14 -2.15", "N2 | 0.01 0.97 3.00 | 0.00 -0.01 0.01 | 0.01 0.00 | -2.40 -2.41", "N3 | -1.43 -1.13 1.44 | 0.00 0.01 0.00 | 0.00 0.00 | -2.40 -2.40", "N4 | 0.00 0.95 -3.02 | -0.01 0.00 -0.01 | 0.00 0.00 | -2.16 -2.18", "N5 | -1.42 -1.12 -1.47 | 0.00 0.01 0.00 | 0.00 0.00 | -2.18 -2.19", "N6 | 1.48 -1.14 -1.35 | 0.00 0.00 -0.13 | 0.13 0.00 | -2.08 -2.17", "N7 | 1.49 -1.15 1.42 | 0.00 0.00 0.02 | 0.57 0.00 | -1.87 -2.40", "N8 | 2.83 1.32 1.44 | 0.00 -0.01 0.00 | 0.00 0.00 | -2.39 -2.40", "Si1 | 3.09 -0.39 1.43 | -0.07 -0.05 0.00 | 0.03 0.00 | 3.19 3.19", "Si2 | 1.23 -2.90 1.43 | 0.00 0.09 0.00 | 0.03 0.00 | 3.19 3.19", "N9 | 1.41 -1.08 4.26 | 0.00 0.00 0.10 | 0.09 0.00 | -2.33 -2.39", "N10 | 0.40 -3.35 -0.01 | 0.00 0.02 0.00 | 0.01 0.00 | -2.39 -2.39", "N11 | 2.81 -3.56 1.44 | -0.01 0.00 0.00 | 0.00 0.00 | -2.40 -2.40"]}, "curves_in_HSE06": {"columns": "x | Q in u½Å | the cell's energy in eV above its own minimum, of Al_Si–Ge_Si(0) | of Al_Si–Ge_Si(-1). Brackets mark a point that the curve leaves out, as one charge's electrons are changing their state there or before it, and a dash one that wasn't obtained.", "points": ["-2.26 | -2.58 | 2.592 | 6.341", "-1.65 | -1.89 | 1.395 | 4.329", "-1.08 | -1.24 | 0.601 | 2.748", "-0.54 | -0.62 | 0.148 | 1.545", "0.00 | 0.00 | 0.000 | 0.670", "0.25 | 0.29 | 0.031 | 0.382", "0.50 | 0.57 | 0.119 | 0.172", "0.75 | 0.86 | 0.249 | 0.044", "1.00 | 1.14 | (0.370) | 0.000", "1.45 | 1.66 | (0.535) | 0.147", "1.91 | 2.18 | – | 0.611", "2.36 | 2.69 | – | 1.412", "2.82 | 3.22 | – | 2.615"]}, "host_crystal": {"primitive_cell_Å": ["0.0000 0.0000 -2.9061", "3.8027 -6.5865 0.0000", "-7.6055 0.0000 0.0000"], "supercell_matrix": [[0, 2, 1], [0, 1, -1], [-4, -1, 0]], "nearest_image_Å": 13.2, "means_over_directions_in_r²SCAN": {"optical_permittivity": 4.02, "static_permittivity": 7.75, "mean_longitudinal_optical_phonon_meV": 130}, "masses_of_one_band_and_valley_in_HSE06": {"electron": {"density_of_states": 0.71, "harmonic_mean": 0.47}, "hole": {"density_of_states": 1.0, "harmonic_mean": 0.96}}}, "notes_on_the_results": {"notes_with_values_in_HSE06_unless_they_name_another_method": ["In the search for starts this pair at 0 and -1 lay above its separated parts at every Fermi level, so there it isn't bound, and would last only while they can't move."]}, "run_times": ["HSE06 relaxation and search for lower electronic states in our DFT code, 3 runs (168 atoms): 19 to 21 s each on one H100.", "HSE06 in our DFT code: both charges' relaxations, the points of both curves, and the searches for lower electronic states (168 atoms): 145 s on one H100.", "HSE06 relaxation of the perfect supercell, and band edges in the primitive cell, in our DFT code (168 atoms): 27 s on one H200.", "HSE06 electron–phonon couplings with the band edges in our DFT code (168 atoms): 73 s on one H100.", "DD-r²SCAN in our DFT code: both charges' relaxations, the points of both curves, and the searches for lower electronic states (168 atoms): 173 s on one H100.", "DD-r²SCAN relaxation of the perfect supercell, and band edges in the primitive cell, in our DFT code (168 atoms): 17 s on one H200.", "HISS in our DFT code: both charges' relaxations, the points of both curves, and the searches for lower electronic states (168 atoms): 166 s on one H100.", "HISS relaxation of the perfect supercell, and band edges in the primitive cell, in our DFT code (168 atoms): 37 s on one H200.", "r²SCAN in our DFT code: both charges' relaxations, the points of both curves, and the searches for lower electronic states (168 atoms): 565 s on 32 vCPUs (Intel Xeon 6975P-C).", "r²SCAN relaxation of the perfect supercell, and band edges in the primitive cell, in our DFT code (168 atoms): 12 s on 32 vCPUs (AMD EPYC)."]}